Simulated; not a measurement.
{"formula": "AgCd2GaSe2S2", "space_group": "Pm", "property": "optical response and colour of a metal", "method": {"name": "r²SCAN+rVV10", "program": "dft", "known_error": "In our tests on 21 metals, its reflectance near 633 nm missed the measured one by 4 percentage points in the median, but by 19 to 28 in copper, TiN and AuAl₂, and in an earlier test by 38 in VN."}, "notes": ["The spectrum is that of independent particles, without local fields or spin–orbit coupling. The free electrons' damping isn't calculated, but taken as 0.1 eV. The transitions between bands are smeared by 0.1 eV, and their lifetimes, which would smooth peaks and dips, are left out.", "A reflectance is a flat surface's at normal incidence, and the colour is that of its mirror reflection in daylight. They and ε are means over polarisations. The film is free-standing and has that mean ε, and the sunlight is AM1.5G. The sphere is far smaller than the wavelength, and a value for a range is a mean over photon energy.", "The remaining notes are on the crystal's structure and ground state.", "r²SCAN+rVV10 puts Cu's and Ag's filled d levels too high, so such a compound's gap is typically 0.6 to 1.1 eV too narrow, and can close."], "structure": {"cell": {"a": 6.802, "b": 4.057, "c": 7.253, "beta": 91.28}, "sites": [["Ag", "1a", 0, 0, 0], ["Cd", "1b", 0.0036, 0.5, 0.478], ["Cd", "1b", 0.5336, 0.5, 0.1313], ["Ga", "1a", 0.5109, 0, 0.6379], ["Se", "1a", 0.377, 0, 0.9408], ["Se", "1a", 0.8592, 0, 0.6602], ["S", "1b", 0.3934, 0.5, 0.4826], ["S", "1b", 0.8923, 0.5, 0.1574]], "relaxed_in": "r²SCAN+rVV10", "starting_structure": "a calculated one from the Materials Project"}, "values": {"unscreened_plasma_energy_of_free_electrons_eV": null, "polarisation_of_plasmon_and_onset": "none, as they are those of the mean ε", "lowest_plasmon_eV": null, "interband_onset_eV": null, "reflectance_percent": {"450 nm": 24, "550 nm": 23, "633 nm": 22, "650 nm": 22}, "permittivity_at_633_nm": {"ε1": 7.3, "ε2": 1.6}, "interband_ε2": {"0.5 eV": 1.5, "0.75 eV": 1.5, "1 eV": 1.3, "1.25 eV": 1.3, "1.5 eV": 1.3, "2 eV": 1.6, "3 eV": 3.1, "5 eV": 7.6}, "colour_CIELAB": {"L*": 55, "a*": 0, "b*": -2, "C*": 2}, "sunlight_absorbed_by_an_opaque_piece_percent": 78, "daylight_through_a_10_nm_film_percent": 74, "width_of_hyperbolic_range_eV": 0.0, "absorption_of_a_small_sphere_in_water_um2_per_um3": {"400 to 700 nm": 4.4, "700 to 1350 nm": 1.6}, "mean_interband_ε2_from_800_to_2500_nm": 1.4}, "ground_state": {"method": "r²SCAN+rVV10", "program": "dft", "energy_above_hull_meV_per_atom": 114, "magnetic_order": "none"}, "notes_on_the_results": {"notes": ["In this method it is a semimetal, whose few free carriers depend on how the Fermi level is smeared. Their plasma energy comes out about 0.4 eV (0.4 along b, 0.3 at 24° from a and 0.3 at 25° from c), which is too rough to count as a value, and the plasmon gets none either.", "Up to 8 eV, the mean ε₂ of the transitions between bands has a local peak of 8.6 at 6.0 eV. It is already over 1 at 0.3 eV, the lowest energy that is looked at, so no onset is given.", "The absorption of a small sphere of it in water has no strong, clear peak between 0.5 and 5 eV, but rises to 29 μm² per μm³ by 5 eV. The sphere's plasmon needs ε₁ near −3.5 and a small ε₂.", "From 6.79 eV to 7.51 eV, ε₁ is negative for one polarisation and positive for another, and that is the widest of several such stretches. But to count as hyperbolic it has to be larger in size than ε₂ in both, and no such range is 0.05 eV wide. Within that stretch it comes nearest at 7.41 eV, where ε is −0.53 + 7.4i along b and 0.45 + 6.2i at 20° from a.", "The remaining notes are on the crystal's structure and ground state.", "Another structure of this formula, one from the Materials Project in space group Cm, lies 30 meV per atom below the crystal."]}, "run_times": {"this_property": ["r²SCAN+rVV10 single point with independent-particle optics (8 atoms, 288 k-points, 56 empty bands): 29 min on 16 vCPUs (AMD EPYC)."]}}